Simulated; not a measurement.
{"material": "amorphous SiO₂/largely crystalline HfO₂ with an oxide layer of 50% Al and 50% La", "family": "dipole layers between amorphous silica and largely crystalline hafnia", "design": {"dopant": "Al", "codopant": "La", "share": 50}, "added_cations_1e14_per_cm2": {"Al": 3.63, "La": 3.63}, "method": "Learned potentials made this structure. NEP89 quenched the two films, and PET-MAD relaxed them, and then, with every mass set to 25 u, melted the middle of the stack at 5000 K, held it at 3200 K for 4.5 ps, cooled it to 1400 K in 9 ps and then to 100 K, and relaxed it. r²SCAN at 500 eV (PAW, Γ point, dipole correction) then relaxed it for up to 12 steps, towards 0.12 eV/Å. Atoms tagged 0 stayed where the potentials put them, and those tagged 2 moved as one body. The undoped stacks' and crystalline oxides' values were calculated beforehand in the DFT code, with the same PAW files. A threshold shift is the vacuum step of a blank, which is the same stack with a layer of HfO₂, less this stack's.", "check_against_measurements": "This method missed its check: for six elements, differences between mean shifts were 0.32 V off, where 0.25 was allowed and predicting no change gives 0.44. That supports a large change's direction, and not its size. The other quantities are unchecked. Measured with Al alone, in other stacks: +40 mV for each 10¹⁴/cm² (Suarez-Segovia et al., IEEE Electron Device Letters), and +0.12 V for 0.56 nm of its oxide (Zheng et al., IEEE Transactions on Electron Devices, 2022).", "limits": "There is no silicon channel, gate metal or fixed charge, and the layer was put at the interface by hand. The potentials have no explicit long-range electrostatics. PET-MAD's energies favour large dipoles more than r²SCAN's do, so it probably exaggerates differences between layers. The slab's free faces can set its gap. The melt's height is fixed by an assumed volume for each oxide, which the added thickness mostly repeats.", "note": "This is one small glass. Its step scatters from glass to glass by 0.6 to 1.2 V, depending on the layer, so only the mean of many is a prediction. A state's shares are as the DFT code divides it among the atoms, and another division would give other shares.", "zero_of_the_shifts": "The blank only adds HfO₂ to HfO₂, which should shift nothing, yet its vacuum step lies 0.26 ± 0.05 V from that of the stack with no layer, for an unknown cause. So the zero of these shifts is unsure by about that much, and those from the blank were mostly more negative than the measured ones.", "threshold_shift_of_all_cells_V": {"mean": -0.405, "standard_error": 0.08, "cells": 128, "mean_from_the_stack_with_no_layer": -0.14}, "r2SCAN": {"vacuum_step_hafnia_less_silica_eV": -1.426, "slab_gap_eV": 3.893, "highest_filled_state_shares": {"O": 0.95, "Si": 0.0, "Hf": 0.04, "Al": 0.0, "La": 0.01}, "lowest_empty_state_shares": {"O": 0.4, "Si": 0.0, "Hf": 0.6, "Al": 0.0, "La": 0.0}, "threshold_shift_V": -0.249, "largest_force_left_eV_per_angstrom": 0.117, "dopants": {"Al": {"effective_coordination_number": 3.86, "oxygen_bond_angstrom": 1.758, "share_of_its_oxygens_on_Si": 0.38, "share_of_its_oxygens_on_Hf": 0.38}, "La": {"effective_coordination_number": 5.12, "oxygen_bond_angstrom": 2.429, "share_of_its_oxygens_on_Si": 0.4, "share_of_its_oxygens_on_Hf": 0.65}}, "Si_O_Si_bridges": 42, "oxygens_on_one_Si": 12, "O_O_bonds": 0}, "structure_from_the_learned_potentials": {"cell_angstrom": [10.5, 10.5, 29.0], "elements": "O O O Si O O O Si Si Si O O O O Si O O O O O O O O O O Si Si O O O Si Si O Si O O Si O O O Si Si Si O Si O O Si O O O O O O O O Si O Si O O Si Si O Si O Si Si O Si O O O Hf O O Hf O O Hf O O O Hf O O Hf Hf Hf O O Hf Hf O O O Hf Hf O O O O O O O Hf O Hf Hf Hf O O O O O O O Hf O O Hf O O Hf O Hf O O O Hf Hf O Hf O O O O O O O O Hf Hf O O O Al O Al La O O O O La La O La Al O Al O O O", "tags": "10011101101011011000001010011010111000100000101001110010001011000011011122122111111212222111221121222212211112121222111122112111111121211222212111111111111111111111", "positions_angstrom": [[6.945, 1.607, 11.755], [8.244, 7.063, 5.142], [1.873, 1.411, 6.961], [3.615, 3.687, 12.025], [2.972, 4.701, 13.036], [1.968, 6.274, 10.248], [1.326, 9.439, 7.23], [8.18, 5.782, 11.021], [9.924, 2.608, 9.616], [7.905, 9.722, 8.437], [7.625, 4.309, 11.63], [9.821, 8.393, 6.42], [8.745, 10.195, 12.252], [2.803, 2.255, 12.23], [4.308, 3.884, 6.35], [3.261, 9.278, 12.265], [5.928, 3.171, 9.897], [9.495, 9.501, 8.767], [7.973, 9.884, 5.226], [5.726, 4.216, 5.627], [7.394, 2.097, 5.494], [3.8, 10.243, 7.455], [10.196, 2.1, 15.964], [7.485, 3.846, 7.543], [7.603, 5.88, 9.478], [7.238, 3.66, 5.93], [0.405, 1.994, 6.71], [0.737, 2.707, 10.589], [9.797, 6.099, 11.018], [1.698, 5.361, 7.697], [5.445, 6.608, 14.964], [2.68, 9.256, 8.078], [3.572, 4.017, 10.443], [2.096, 9.486, 11.197], [8.976, 1.532, 10.294], [7.784, 0.582, 7.556], [1.443, 4.853, 6.166], [3.001, 4.612, 5.656], [5.19, 3.37, 12.434], [8.394, 4.509, 5.152], [8.338, 4.94, 8.401], [3.43, 1.327, 7.35], [1.965, 6.646, 8.636], [0.536, 7.417, 8.693], [8.007, 0.507, 11.105], [4.382, 4.26, 7.954], [9.31, 4.08, 9.396], [0.031, 8.687, 7.822], [7.431, 8.528, 7.398], [2.523, 9.626, 9.652], [9.192, 6.04, 19.278], [6.707, 5.816, 14.307], [0.649, 3.451, 6.073], [0.347, 5.81, 5.363], [7.292, 10.052, 9.915], [4.195, 2.248, 6.263], [9.213, 5.822, 5.678], [9.158, 5.789, 7.305], [6.494, 3.129, 11.43], [9.852, 1.128, 5.83], [1.211, 0.296, 11.627], [1.239, 1.89, 11.901], [8.248, 0.815, 6.002], [3.086, 7.684, 8.017], [8.273, 8.459, 5.983], [10.147, 2.132, 8.105], [0.774, 6.726, 11.325], [4.441, 3.326, 9.27], [3.798, 1.894, 8.822], [0.82, 1.954, 14.79], [1.015, 6.48, 12.891], [7.509, 6.976, 11.827], [9.06, 1.032, 21.583], [5.136, 9.869, 22.283], [6.004, 7.337, 16.292], [3.862, 2.726, 23.481], [5.335, 6.189, 21.971], [9.435, 9.991, 19.567], [9.417, 7.894, 21.155], [2.927, 4.268, 19.551], [8.578, 8.636, 17.671], [6.715, 4.668, 18.064], [5.921, 2.778, 16.07], [2.755, 7.752, 23.227], [1.308, 4.402, 18.196], [0.968, 4.402, 21.788], [5.229, 2.656, 21.941], [7.689, 0.989, 23.119], [0.298, 6.398, 21.771], [9.383, 4.072, 17.57], [6.857, 2.673, 19.681], [7.701, 0.773, 19.741], [2.515, 4.405, 23.09], [3.316, 9.707, 23.676], [8.922, 3.885, 21.283], [7.127, 6.728, 21.003], [10.397, 2.6, 22.048], [2.904, 0.83, 19.281], [5.935, 8.137, 22.772], [6.784, 5.977, 23.468], [3.722, 4.309, 21.445], [6.25, 4.375, 21.564], [4.093, 4.24, 17.91], [8.649, 9.51, 23.081], [1.061, 8.347, 22.318], [0.032, 5.924, 17.69], [7.111, 9.442, 20.533], [1.308, 5.022, 14.243], [8.277, 4.113, 19.294], [7.91, 7.611, 22.642], [3.966, 1.237, 17.507], [9.058, 2.659, 23.6], [6.631, 0.702, 18.095], [1.384, 2.735, 23.653], [1.486, 6.16, 23.532], [1.039, 0.743, 22.112], [1.536, 9.574, 19.848], [7.949, 7.914, 19.498], [10.311, 9.075, 15.965], [4.293, 6.08, 19.731], [10.147, 9.839, 21.519], [3.789, 7.779, 21.569], [0.964, 7.7, 18.169], [5.504, 2.642, 18.046], [6.073, 0.046, 23.858], [5.211, 6.067, 17.92], [4.049, 9.611, 19.325], [1.628, 2.468, 19.751], [6.19, 7.634, 18.696], [2.796, 7.891, 19.555], [0.346, 2.569, 17.96], [0.291, 2.176, 13.195], [7.822, 4.303, 22.966], [1.398, 6.039, 15.97], [6.352, 0.928, 21.554], [1.714, 6.289, 20.267], [9.304, 2.179, 19.158], [6.583, 2.742, 23.449], [9.214, 6.035, 22.978], [3.739, 0.93, 21.605], [3.94, 6.017, 23.49], [0.147, 9.494, 17.96], [2.615, 1.125, 23.251], [4.232, 2.484, 19.76], [0.869, 8.39, 11.331], [8.282, 8.266, 14.395], [3.969, 9.023, 13.863], [9.125, 6.315, 16.313], [2.829, 7.029, 16.056], [4.093, 1.934, 14.975], [3.528, 7.479, 17.629], [4.142, 5.859, 15.541], [1.248, 0.708, 17.842], [1.547, 0.534, 14.663], [10.458, 9.45, 13.626], [8.202, 4.186, 15.475], [1.921, 3.14, 15.085], [5.268, 9.517, 17.245], [8.849, 8.017, 16.029], [5.351, 7.772, 13.757], [7.16, 7.388, 13.417], [9.962, 4.505, 14.264], [4.708, 10.3, 14.831], [2.817, 8.261, 14.895]]}, "structure_after_r2SCAN": {"cell_angstrom": [10.5, 10.5, 29.0], "elements": "O O O Si O O O Si Si Si O O O O Si O O O O O O O O O O Si Si O O O Si Si O Si O O Si O O O Si Si Si O Si O O Si O O O O O O O O Si O Si O O Si Si O Si O Si Si O Si O O O Hf O O Hf O O Hf O O O Hf O O Hf Hf Hf O O Hf Hf O O O Hf Hf O O O O O O O Hf O Hf Hf Hf O O O O O O O Hf O O Hf O O Hf O Hf O O O Hf Hf O Hf O O O O O O O O Hf Hf O O O Al O Al La O O O O La La O La Al O Al O O O", "tags": "10011101101011011000001010011010111000100000101001110010001011000011011122122111111212222111221121222212211112121222111122112111111121211222212111111111111111111111", "positions_angstrom": [[6.918, 1.621, 11.736], [8.244, 7.063, 5.142], [1.873, 1.411, 6.961], [3.557, 3.551, 12.017], [2.811, 4.364, 13.143], [1.939, 6.236, 10.23], [1.326, 9.439, 7.23], [8.093, 5.796, 11.003], [9.921, 2.621, 9.603], [7.905, 9.722, 8.437], [7.569, 4.318, 11.619], [9.821, 8.393, 6.42], [8.694, 10.209, 12.226], [2.81, 2.064, 12.124], [4.308, 3.884, 6.35], [3.163, 9.394, 12.163], [5.904, 3.189, 9.877], [9.495, 9.501, 8.767], [7.973, 9.884, 5.226], [5.726, 4.216, 5.627], [7.394, 2.097, 5.494], [3.8, 10.243, 7.455], [9.674, 2.066, 15.758], [7.485, 3.846, 7.543], [7.554, 5.867, 9.449], [7.238, 3.66, 5.93], [0.405, 1.994, 6.71], [0.768, 2.705, 10.519], [9.701, 6.154, 10.999], [1.698, 5.361, 7.697], [5.035, 6.594, 14.798], [2.68, 9.256, 8.078], [3.523, 3.987, 10.456], [1.951, 9.523, 11.153], [8.959, 1.568, 10.296], [7.784, 0.582, 7.556], [1.443, 4.853, 6.166], [3.001, 4.612, 5.656], [5.145, 3.343, 12.412], [8.394, 4.509, 5.152], [8.338, 4.94, 8.401], [3.43, 1.327, 7.35], [1.965, 6.646, 8.636], [0.536, 7.417, 8.693], [7.98, 0.533, 11.081], [4.382, 4.26, 7.954], [9.321, 4.101, 9.395], [0.031, 8.687, 7.822], [7.431, 8.528, 7.398], [2.417, 9.657, 9.623], [8.755, 6.05, 19.157], [6.296, 5.792, 14.159], [0.649, 3.451, 6.073], [0.347, 5.81, 5.363], [7.274, 10.068, 9.9], [4.195, 2.248, 6.263], [9.213, 5.822, 5.678], [9.158, 5.789, 7.305], [6.45, 3.133, 11.408], [9.852, 1.128, 5.83], [1.005, 0.286, 11.592], [1.198, 1.874, 11.845], [8.248, 0.815, 6.002], [3.086, 7.684, 8.017], [8.273, 8.459, 5.983], [10.147, 2.132, 8.105], [0.724, 6.681, 11.276], [4.412, 3.331, 9.271], [3.798, 1.894, 8.822], [0.428, 1.94, 14.725], [0.998, 6.313, 12.806], [7.351, 6.972, 11.774], [8.424, 1.048, 21.406], [4.5, 9.884, 22.107], [5.575, 7.302, 16.143], [3.226, 2.742, 23.304], [4.699, 6.205, 21.794], [9.087, 10.186, 19.382], [8.807, 7.926, 20.974], [2.471, 4.259, 19.337], [8.095, 8.701, 17.56], [6.269, 4.714, 17.921], [5.54, 2.848, 15.92], [2.12, 7.767, 23.05], [0.867, 4.451, 18.016], [0.332, 4.418, 21.611], [4.593, 2.672, 21.764], [7.054, 1.005, 22.942], [-0.338, 6.414, 21.594], [8.954, 4.084, 17.388], [6.455, 2.696, 19.499], [7.279, 0.813, 19.528], [1.88, 4.421, 22.913], [2.681, 9.722, 23.499], [8.308, 3.932, 21.141], [6.522, 6.738, 20.831], [9.761, 2.616, 21.871], [2.481, 0.819, 19.103], [5.299, 8.153, 22.596], [6.148, 5.992, 23.291], [3.086, 4.325, 21.268], [5.614, 4.39, 21.387], [3.654, 4.232, 17.704], [8.014, 9.526, 22.904], [0.425, 8.362, 22.141], [-0.398, 5.962, 17.509], [6.752, 9.486, 20.25], [1.015, 4.866, 14.182], [7.848, 4.144, 19.123], [7.275, 7.626, 22.465], [3.588, 1.247, 17.37], [8.422, 2.675, 23.424], [6.26, 0.783, 17.854], [0.749, 2.751, 23.476], [0.85, 6.176, 23.355], [0.404, 0.759, 21.936], [1.145, 9.612, 19.586], [7.424, 7.828, 19.307], [9.917, 9.032, 15.884], [3.761, 6.082, 19.536], [9.511, 9.855, 21.342], [3.153, 7.795, 21.392], [0.506, 7.705, 18.033], [5.112, 2.677, 17.898], [5.437, 0.062, 23.682], [4.719, 6.06, 17.724], [3.659, 9.62, 19.25], [1.258, 2.491, 19.484], [5.66, 7.623, 18.542], [2.3, 7.879, 19.374], [-0.055, 2.612, 17.772], [0.3, 2.428, 13.094], [7.186, 4.318, 22.789], [0.972, 6.069, 15.805], [5.717, 0.944, 21.377], [1.165, 6.351, 20.155], [8.971, 2.3, 19.109], [5.947, 2.757, 23.272], [8.578, 6.051, 22.801], [3.103, 0.946, 21.428], [3.305, 6.033, 23.313], [-0.254, 9.546, 17.839], [1.979, 1.141, 23.075], [3.841, 2.516, 19.624], [0.817, 8.34, 11.327], [7.873, 8.295, 14.298], [3.671, 9.054, 13.783], [8.658, 6.359, 16.205], [2.375, 7.102, 15.846], [3.694, 1.93, 14.925], [3.063, 7.515, 17.428], [3.677, 5.916, 15.336], [0.834, 0.744, 17.624], [1.112, 0.509, 14.54], [10.285, 9.28, 13.598], [7.783, 4.154, 15.31], [1.499, 3.062, 15.306], [4.902, 9.525, 17.158], [8.4, 8.064, 15.931], [4.998, 7.777, 13.617], [6.813, 7.372, 13.312], [9.634, 4.546, 14.189], [4.365, 10.274, 14.828], [2.361, 8.331, 14.664]]}, "run_times": ["melt and quench of 2 cells with the learned potential PET-MAD, 64 runs (164 atoms): 2,289 to 4,539 s each on 4 vCPUs (AMD EPYC, Intel Xeon).", "r²SCAN relaxation, 128 runs (164 atoms): 127 to 995 s each on 16 vCPUs (AMD EPYC, Intel Xeon).", "HSE06 single point, 4 runs (164 atoms): 463 to 758 s each on 16 vCPUs (AMD EPYC)."]}